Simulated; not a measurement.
{"series": "Loss of Cl from GaClₙ as a radical, in the gas", "what_changes": "the number of ligands, n", "about": "These values are gathered from the members' own records, and the series may have further members that aren't given here. A pair of members is compared in the methods that have both. The methods disagree on it if two put it in opposite orders, each by more than any stated margin, and it's otherwise too close to tell if one is within that margin. Signs are counted likewise. A percentage is null where the mean size is within the margin. Agreement between methods doesn't show that they're right.", "quantities": [{"quantity": "the reaction's enthalpy at 298 K, in kJ/mol", "methods_and_checks": ["Single points, in Gaussian bases, on PBE0-D3(BJ) structures, with shared vibrational and spin–orbit terms. CCSD(T) is in a triple-zeta basis, with MP2's correction to quadruple zeta. A member may never have been made. The check that follows covers only the members that are marked as within it. On 36 measured main-group bond enthalpies (nearly all to H, halogens or alkyls, and none of them to Ga or In), ωB97M-V is off by a mean of 10 kJ/mol (3.1%), and passes the marks that were set beforehand."], "members": [{"member": "GaCl2", "ωB97M-V": 192.6, "PBE0-D3(BJ)": 205.9, "r²SCAN-D4": 218.3, "ωB97M(2)": 193.1, "CCSD(T)": 181.0}, {"member": "GaCl", "ωB97M-V": 461.0, "PBE0-D3(BJ)": 458.6, "r²SCAN-D4": 465.5, "ωB97M(2)": 460.6, "CCSD(T)": 453.9}], "agreement": {"margin": 4.0, "all methods": {"on_each_member's_sign": {"agree": 2, "disagree": 0}, "on_each_pair's_order": {"agree": 1, "disagree": 0}}, "PBE0-D3(BJ) against ωB97M-V": {"on_each_member's_sign": {"agree": 2, "disagree": 0}, "on_each_pair's_order": {"agree": 1, "disagree": 0}, "mean_difference": 5.45, "mean_absolute_difference_as_percent_of_the_mean_size": 2.4, "mean_absolute_difference_in_changes_between_members_as_percent_of_their_mean_size": 5.8}, "r²SCAN-D4 against ωB97M-V": {"on_each_member's_sign": {"agree": 2, "disagree": 0}, "on_each_pair's_order": {"agree": 1, "disagree": 0}, "mean_difference": 15.1, "mean_absolute_difference_as_percent_of_the_mean_size": 4.6, "mean_absolute_difference_in_changes_between_members_as_percent_of_their_mean_size": 7.9}, "ωB97M(2) against ωB97M-V": {"on_each_member's_sign": {"agree": 2, "disagree": 0}, "on_each_pair's_order": {"agree": 1, "disagree": 0}, "mean_difference": 0.05, "mean_absolute_difference_as_percent_of_the_mean_size": 0.1, "mean_absolute_difference_in_changes_between_members_as_percent_of_their_mean_size": 0.3}, "CCSD(T) against ωB97M-V": {"on_each_member's_sign": {"agree": 2, "disagree": 0}, "on_each_pair's_order": {"agree": 1, "disagree": 0}, "mean_difference": -9.35, "mean_absolute_difference_as_percent_of_the_mean_size": 2.9, "mean_absolute_difference_in_changes_between_members_as_percent_of_their_mean_size": 1.7}}}, {"quantity": "the length of the bond that breaks, in Å", "methods_and_checks": ["Relaxed in PBE0-D3(BJ), in the DFT code. On 33 measured gas-phase bond lengths, PBE0-D3(BJ) is off by a mean of 0.009 Å (0.5%), and passes the marks that were set beforehand."], "members": [{"member": "GaCl2", "PBE0-D3(BJ)": 2.154}, {"member": "GaCl", "PBE0-D3(BJ)": 2.215}]}]}